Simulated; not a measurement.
{"property": "hyperfine couplings of a paramagnetic defect, as ESR and ENDOR would see them", "host": "β-Si₃N₄", "formula": "Si3N4", "defect": "C on a site of Si", "symbol": "C_Si", "charge": -3, "spin_S": "1/2", "method": "Every coupling is calculated by DFT, and not measured, in the plane-wave PAW program VASP 6.6.1 (a patched build), with the tensors as in Szász, Hornos, Marsman and Gali (Phys. Rev. B 88, 075202). Each is under its method's name: the screened hybrid HSE06; DD-PBE0, an unscreened hybrid with a share of 1/ε∞ = 0.248 of exact exchange (with ε∞ from r²SCAN in our DFT code); the meta-GGA r²SCAN; or the GGA PBEsol. With less exact exchange a trapped carrier tends to spread further. The cell has 168 sites, on r²SCAN's lattice from our DFT code, with the Γ point alone, a cutoff of 400 eV and the PAW files C, N and Si_GW. The starting structure and the spin came from an earlier search over sites, shapes and spins, in r²SCAN and HSE06 in our DFT code. HSE06 relaxed it at that spin, aiming at forces under 0.05 eV/Å. Each method was then made self-consistent at that one structure and spin, from HSE06's orbitals. The contact term includes VASP's perturbative term for the core's polarisation at C and N, which VASP finds with a GGA's potential in every method. It leaves out the frozen core's polarisation at Si. The calculation is scalar-relativistic, with no spin–orbit coupling, and so has no g shift and no orbital term. It has no vibrations either. Nuclear spins, moments and abundances are from EasySpin's table, after Stone (IAEA INDC(NDS)-0658 and 0650).", "lab_check": "For nuclei other than transition-metal guests' own, the method passed its check against 73 measured couplings of 45 centres: HSE06's median error in a coupling's size was 7%, with 65 within 30%. DD-PBE0's was 7%, r²SCAN's 10% and PBEsol's 19%. HSE06's median error in 16 measured quadrupole couplings' sizes was 8%, and 58 of 71 centres had the point group of their source's model. Signs weren't checked, and many of the measured values were read from abstracts or from others' tables. Another 8 measured centres have no finished calculation.", "known_error": "In tests in HSE06 on a few centres, the largest coupling of the atom with the most spin changed by up to 7% in a cell twice as large (5 centres, in SiC, AlN, Si₃N₄ and HfO₂), by up to 3% with a higher cutoff and finer grids (9 centres), and by under 1% when relaxed further (10). In the first two of those tests, weaker couplings changed by up to 11% and 6%. All of those were at the Γ point. For five more centres in smaller cells of InGaZnO₄, In₂O₃ and ZnO, three of them at a mean-value point, the higher cutoff and finer grids changed none by over 4%. In narrower gaps the spin reaches further, and the errors are larger: for Se⁺ in Si, in PBEsol, 512 sites on a mesh changed the nearest Si's coupling by about 20%, and a weaker one by over a factor of two. Each PAW file was tested on a few small radicals or free ions, against all-electron X2C in PySCF in the same functional, with the coupling's operator by our own code. Each isotope below has VASP's error in a for the worst test with s-like spin, and for the worst with pure p or d spin, whose a comes from polarisation alone, where there was such a test. Those errors are percentages of the all-electron HSE06 value, and a positive one lies on the side away from zero. With p or d spin, much of r²SCAN's and PBEsol's difference from HSE06 in a is this error in the core's treatment, so b and the atoms' spins compare the functionals more fairly. The field gradients weren't tested in that way. Quadrupole couplings of B, Zn, Ga, Ge and In may be somewhat off. Searching 61 defects again, with three times the random moves, found a lower state at 7 of their 183 stable charges (4%).", "definitions": "Couplings are for H = S·A·I, with the state's whole spin S, and include the sign of the isotope's magnetic moment. The isotropic part a is the contact term. The axial part b is half of the dipolar principal value of largest size, so an axial tensor has a + 2b along its axis and a − b across it. At g = 2, 28.0 MHz splits a line by 1 mT. Vzz is the electric field gradient's principal value of largest size, and η is |Vxx − Vyy|/|Vzz|. In the methods other than HSE06, b and Vzz are from the principal values whose axes lie nearest to HSE06's. An atom's spin is the net spin, in electrons, of all the space that is nearer to it than to any other atom, so a vacancy's is shared among its neighbours. The parts by angular momentum are those within its PAW sphere, which misses much of a diffuse orbital and can take in some of a neighbour's. Places are in Å from the defect's middle. They and the axes are in the Cartesian frame of the primitive cell below. A small v is a vacancy.", "notes": ["In the search this charge was never the lowest, at any Fermi level in the gap, so it would be seen only out of equilibrium, as after light or irradiation."], "structure_in_HSE06": {"in_words": "One C lies 0.93 Å from a 4-fold site of Si, with 2 N at 1.45 Å and 1 Si at 1.94 Å. Of the host's other atoms, these have drawn together: N–Si from 3.11 to 1.89 Å.", "atoms_as_element_x_y_z_spin": ["C 0.00 0.00 0.00 0.69", "N -1.27 -0.44 0.55 0.08", "N 1.27 -0.45 0.56 0.03", "Si 0.10 0.61 -1.84 0.00", "N 0.66 2.10 -1.20 0.03"]}, "spin_on_all_atoms_by_element": {"HSE06": {"C": 0.69, "N": 0.22, "Si": 0.09}, "DD-PBE0": {"C": 0.69, "N": 0.22, "Si": 0.09}, "r²SCAN": {"C": 0.69, "N": 0.22, "Si": 0.09}, "PBEsol": {"C": 0.61, "N": 0.26, "Si": 0.12}}, "isotopes": {"¹³C": {"I": "1/2", "γ/2π_MHz/T": 10.708, "natural_abundance_percent": 1.07, "tests_on_radicals": {"with s-like spin": {"all_electron_a_in_HSE06_MHz": 288, "VASP's_error_percent": {"HSE06": 1, "r²SCAN": 9, "PBEsol": 5}}, "with pure p spin": {"all_electron_a_in_HSE06_MHz": 83.2, "VASP's_error_percent": {"HSE06": 5, "r²SCAN": 40, "PBEsol": 19}}, "VASP's_error_in_b_in_HSE06_percent": 3}}, "²⁹Si": {"I": "1/2", "γ/2π_MHz/T": -8.465, "natural_abundance_percent": 4.6832, "tests_on_radicals": {"with s-like spin": {"all_electron_a_in_HSE06_MHz": -416, "VASP's_error_percent": {"HSE06": 1, "r²SCAN": -5, "PBEsol": 2}}, "with pure p spin": {"all_electron_a_in_HSE06_MHz": -145, "VASP's_error_percent": {"HSE06": 3, "r²SCAN": -15, "PBEsol": 8}}, "VASP's_error_in_b_in_HSE06_percent": -1}}, "¹⁴N": {"I": "1", "γ/2π_MHz/T": 3.078, "Q_barn": 0.02044, "natural_abundance_percent": 99.632, "tests_on_radicals": {"with s-like spin": {"all_electron_a_in_HSE06_MHz": 127, "VASP's_error_percent": {"HSE06": 2, "r²SCAN": 13, "PBEsol": 5}}, "with pure p spin": {"all_electron_a_in_HSE06_MHz": 26.2, "VASP's_error_percent": {"HSE06": 6, "r²SCAN": 67, "PBEsol": 22}}, "VASP's_error_in_b_in_HSE06_percent": 3}}}, "about_the_shells": "No symmetry was imposed on the runs. The approximate point group has those of the crystal's operations that keep the nearby atoms within 0.07 Å (0.2 Å in a flexible network, if its bonds match), and the main spins and their couplings within 15%, in HSE06 or on a mesh if one was run. Spins and tensors are averaged over it, since the supercell and its k-point often have less symmetry than the defect. Where they split like nuclei by more than that, the group found is too low. A shell is the nuclei of one element that lie about as far from the defect's middle and whose principal values match within about 5% of the largest, by symmetry or by chance. Its values are their mean, and its place, neighbours and axis are those of one of them. Only the defect's own atoms, those with the most spin and the most strongly coupled are given, and none that lies nearly as close to the defect's image in the next cell. The values are for one frozen structure, whose spin can be gathered on fewer atoms than ESR finds. A real centre that hops or tunnels between like distortions shows their average, and one on another of the host's sites may differ.", "approximate_point_group": "C1", "shells": [{"nucleus": "¹³C", "count": 1, "role": "the defect's own and the one with the most spin in HSE06", "place_Å": "0.00 0.00 0.00", "neighbours": "2 N at 1.45 Å and 1 Si at 1.94 Å", "spin_on_each_atom": {"HSE06": 0.693, "DD-PBE0": 0.694, "r²SCAN": 0.694, "PBEsol": 0.615}, "spin_in_its_sphere_in_HSE06": {"s": 0.041, "p": 0.397}, "isotropic_a_MHz": {"HSE06": 201, "DD-PBE0": 200, "r²SCAN": 262, "PBEsol": 159}, "core's_part_of_a_in_HSE06_MHz": -86.6, "axial_b_MHz": {"HSE06": 75.5, "DD-PBE0": 75.7, "r²SCAN": 78.6, "PBEsol": 66.6}, "principal_values_in_HSE06_MHz": [352, 126, 125], "axis_of_b_in_HSE06": "0.01 0.92 0.40"}, {"nucleus": "²⁹Si", "count": 1, "place_Å": "1.18 -2.15 0.60", "from_the_nearest_atom_with_the_most_spin_Å": 2.53, "neighbours": "4 N at 1.71 to 1.74 Å", "spin_on_each_atom": {"HSE06": 0.022, "DD-PBE0": 0.022, "r²SCAN": 0.022, "PBEsol": 0.024}, "spin_in_its_sphere_in_HSE06": {"s": 0.006, "p": 0.009, "d": 0.003}, "isotropic_a_MHz": {"HSE06": -59.7, "DD-PBE0": -59.7, "r²SCAN": -62.9, "PBEsol": -61.9}, "axial_b_MHz": {"HSE06": -3.64, "DD-PBE0": -3.64, "r²SCAN": -3.71, "PBEsol": -3.59}, "principal_values_in_HSE06_MHz": [-67.0, -56.1, -56.0], "axis_of_b_in_HSE06": "0.44 0.85 -0.28"}, {"nucleus": "²⁹Si", "count": 1, "place_Å": "0.10 0.61 -1.84", "from_the_nearest_atom_with_the_most_spin_Å": 1.94, "neighbours": "4 N at 1.71 to 2.13 Å and 1 C at 1.94 Å", "spin_on_each_atom": {"HSE06": -0.004, "DD-PBE0": -0.004, "r²SCAN": -0.008, "PBEsol": 0.0}, "spin_in_its_sphere_in_HSE06": {"s": -0.003, "p": -0.008, "d": 0.001}, "isotropic_a_MHz": {"HSE06": 28.2, "DD-PBE0": 28.2, "r²SCAN": 31.9, "PBEsol": 21.0}, "axial_b_MHz": {"HSE06": 1.61, "DD-PBE0": 1.61, "r²SCAN": 1.94, "PBEsol": 1.06}, "principal_values_in_HSE06_MHz": [31.5, 26.8, 26.5], "axis_of_b_in_HSE06": "-0.39 -0.19 0.90"}, {"nucleus": "²⁹Si", "count": 1, "place_Å": "2.84 0.32 0.60", "from_the_nearest_atom_with_the_most_spin_Å": 2.92, "neighbours": "4 N at 1.72 to 1.77 Å", "spin_on_each_atom": {"HSE06": 0.015, "DD-PBE0": 0.015, "r²SCAN": 0.016, "PBEsol": 0.017}, "spin_in_its_sphere_in_HSE06": {"s": 0.003, "p": 0.005, "d": 0.003}, "isotropic_a_MHz": {"HSE06": -24.3, "DD-PBE0": -24.4, "r²SCAN": -26.2, "PBEsol": -26.8}, "axial_b_MHz": {"HSE06": -2.36, "DD-PBE0": -2.36, "r²SCAN": -2.47, "PBEsol": -2.5}, "principal_values_in_HSE06_MHz": [-29.0, -22.3, -21.6], "axis_of_b_in_HSE06": "0.91 0.00 -0.41"}, {"nucleus": "²⁹Si", "count": 1, "place_Å": "-2.09 -0.79 2.05", "from_the_nearest_atom_with_the_most_spin_Å": 3.03, "neighbours": "4 N at 1.73 to 1.77 Å", "spin_on_each_atom": {"HSE06": 0.023, "DD-PBE0": 0.023, "r²SCAN": 0.025, "PBEsol": 0.028}, "spin_in_its_sphere_in_HSE06": {"s": 0.002, "p": 0.006, "d": 0.006}, "isotropic_a_MHz": {"HSE06": -18.3, "DD-PBE0": -18.2, "r²SCAN": -21.8, "PBEsol": -25.0}, "axial_b_MHz": {"HSE06": -2.63, "DD-PBE0": -2.63, "r²SCAN": -2.86, "PBEsol": -3.02}, "principal_values_in_HSE06_MHz": [-23.6, -15.9, -15.5], "axis_of_b_in_HSE06": "0.27 0.90 -0.35"}, {"nucleus": "²⁹Si", "count": 1, "place_Å": "-2.20 -0.86 -0.85", "from_the_nearest_atom_with_the_most_spin_Å": 2.51, "neighbours": "4 N at 1.72 to 1.74 Å", "spin_on_each_atom": {"HSE06": 0.007, "DD-PBE0": 0.007, "r²SCAN": 0.007, "PBEsol": 0.01}, "spin_in_its_sphere_in_HSE06": {"s": 0.001, "p": 0.001, "d": 0.003}, "isotropic_a_MHz": {"HSE06": -10.5, "DD-PBE0": -10.6, "r²SCAN": -10.7, "PBEsol": -9.44}, "axial_b_MHz": {"HSE06": -0.99, "DD-PBE0": -0.99, "r²SCAN": -1.03, "PBEsol": -0.94}, "principal_values_in_HSE06_MHz": [-12.5, -10.2, -8.9], "axis_of_b_in_HSE06": "0.34 -0.18 0.92"}, {"nucleus": "¹⁴N", "count": 1, "place_Å": "0.66 2.10 -1.20", "from_the_nearest_atom_with_the_most_spin_Å": 2.51, "neighbours": "3 Si at 1.66 to 1.89 Å", "spin_on_each_atom": {"HSE06": 0.035, "DD-PBE0": 0.035, "r²SCAN": 0.035, "PBEsol": 0.041}, "spin_in_its_sphere_in_HSE06": {"s": 0.003, "p": 0.021}, "isotropic_a_MHz": {"HSE06": 8.23, "DD-PBE0": 8.24, "r²SCAN": 8.64, "PBEsol": 8.06}, "core's_part_of_a_in_HSE06_MHz": -1.58, "axial_b_MHz": {"HSE06": 2.01, "DD-PBE0": 2.01, "r²SCAN": 2.12, "PBEsol": 2.18}, "principal_values_in_HSE06_MHz": [12.3, 6.32, 6.12], "axis_of_b_in_HSE06": "-0.28 -0.65 0.70", "quadrupole_coupling_eQVzz/h_MHz": {"HSE06": -2.02, "DD-PBE0": -2.03, "r²SCAN": -2.0, "PBEsol": -1.74}, "η_in_HSE06": 0.34}, {"nucleus": "¹⁴N", "count": 1, "place_Å": "-1.27 -0.44 0.55", "from_the_nearest_atom_with_the_most_spin_Å": 1.45, "neighbours": "1 C at 1.45 Å and 2 Si at 1.74 Å", "spin_on_each_atom": {"HSE06": 0.075, "DD-PBE0": 0.075, "r²SCAN": 0.071, "PBEsol": 0.083}, "spin_in_its_sphere_in_HSE06": {"s": -0.001, "p": 0.03}, "isotropic_a_MHz": {"HSE06": -2.57, "DD-PBE0": -2.69, "r²SCAN": 1.55, "PBEsol": -3.63}, "core's_part_of_a_in_HSE06_MHz": -2.9, "axial_b_MHz": {"HSE06": 3.79, "DD-PBE0": 3.79, "r²SCAN": 3.61, "PBEsol": 3.8}, "principal_values_in_HSE06_MHz": [-6.8, -5.93, 5.01], "axis_of_b_in_HSE06": "-0.12 0.98 0.13", "quadrupole_coupling_eQVzz/h_MHz": {"HSE06": -3.07, "DD-PBE0": -3.08, "r²SCAN": -3.06, "PBEsol": -2.79}, "η_in_HSE06": 0.72}], "agreement_between_methods": {"about": "Each is against HSE06. The overlap is 1 − Σ|s − s′|/Σ(|s| + |s′|) over all atoms, and is 1 where their spins are the same. The counts and the mean are over the shells above that have a principal value of 5 MHz or more in HSE06, and the mean is of the changes' sizes, in the principal value whose axis lies nearest to that of HSE06's largest. DD-PBE0 has nearly HSE06's share of exact exchange in this host, so their agreement is little test.", "DD-PBE0": {"overlap_of_the_atoms'_spins": 1.0, "shells_with_the_same_sign_of_a": "8 of 8", "same_strongest_shell": true, "mean_change_in_the_largest_principal_value_percent": 0}, "r²SCAN": {"overlap_of_the_atoms'_spins": 0.99, "shells_with_the_same_sign_of_a": "7 of 8", "same_strongest_shell": true, "mean_change_in_the_largest_principal_value_percent": 16}, "PBEsol": {"overlap_of_the_atoms'_spins": 0.92, "shells_with_the_same_sign_of_a": "8 of 8", "same_strongest_shell": true, "mean_change_in_the_largest_principal_value_percent": 14}}, "host_crystal": {"space_group": "P6_3/m", "primitive_cell_Å": ["0.0000 0.0000 -2.9061", "3.8027 -6.5865 0.0000", "-7.6055 0.0000 0.0000"], "supercell_matrix": [[0, 2, 1], [0, 1, -1], [-4, -1, 0]], "nearest_image_Å": 13.2}, "run_times": ["a rough start in PBEsol or PBEsol+U, an HSE06 relaxation, and the couplings in HSE06 and then in the three other methods, in VASP (168 atoms): 2,505 s on 16 vCPUs (AMD EPYC)."]}